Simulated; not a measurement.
{"material": "amorphous Ga₀.₇Y₀.₃O₁.₅ on GaAs", "family": "amorphous insulators on silicon, germanium and other cubic channels", "design": {"channel": "GaAs", "host": "Ga", "guest": "Y", "share": 0.3, "nitrogen": 0}, "what": "one periodic stack of amorphous Ga₀.₇Y₀.₃O₁.₅ and GaAs(001), with two interfaces", "formula": "Ga90Y18As40O102", "method": "A stack is periodic, with two abrupt interfaces on GaAs(001), and has no native oxide, interlayer, hydrogen or fixed charge. Both of the channel's faces end in Ga. The insulator has just enough extra anions to take the electrons of the faces' cut bonds. The insulator was melted and quenched between the faces by the learned potential PET-MAD, with every mass set to 25 u, under restraints that keep the channel whole, its back bonds free of anions, the anions apart and the film unpolarised. Then r²SCAN relaxed it for up to about eight steps at one k-point, with the channel's inner planes held, and lined up the two sides by the potentials at their atoms. The insulator's edges are medians over 6 cells of the glass alone, which PET-MAD quenched and r²SCAN relaxed. They are from PBE0 with 1/ε∞ of exact exchange, in one snapshot of PET-MAD's zero-point and 300 K vibrations. The channel's edges are HSE06's at r²SCAN's lattice, with the valence edge raised as spin–orbit coupling raises r²SCAN's. The code is our DFT code, but for the channel's lattice and spin–orbit shift and the glass's ε∞, which are VASP's.", "check_against_measurements": {"summary": "This method failed its check, against internal photoemission from one group on 12 channels and photoemission from seven groups on silicon. Between channels, a change in the insulator's conduction edge over the channel's valence edge was 0.68 eV off (root mean square), where 0.5 was allowed and predicting no change gives 0.70. A change of insulator was 0.69 eV off for electrons, against 0.64, and 0.87 for holes, against 0.92. Without silica, both were about twice as far off as predicting no change. Against internal photoemission, the conduction edges of insulators other than silica lay 0.5 eV too low on silicon, on average, and 0.5 eV too high on germanium. Barriers for holes were 0.7 eV too high on average, and Al₂O₃'s and HfO₂'s on silicon 0.9 to 2.3 eV too high. Nine of the alloy channels weren't compared, SiGe among them. The channel's gap, which the barrier for electrons subtracts, is unchecked, as are the density, the permittivity and the bonds.", "properties": {}}, "caveats": ["The potential feels no long-range field, and it sets where the ions near the interface end up, and so the interface's dipole. Melting eight pairs again in r²SCAN moved their mean barriers by up to 0.7 eV, and the standard errors leave that out.", "A stack has a gap if r²SCAN gives it over 0.3 eV at its one k-point. The others are averaged in, and the mean is unsound if they are the majority.", "By our own rule, a cell is partly crystallised if its cations' strongest Bragg peak is over half a perfect crystal's. Glassy ones have 0.15 to 0.4 of it, and some lie between.", "The hybrid's gaps of these glasses can miss those of real films by about 2 eV either way. Silica's is 9.9 eV against a measured 8.9 (Afanas'ev and Stesmans, 2000)."], "this_stack": {"electron_barrier_ev": 1.262, "hole_barrier_ev": 2.717, "r2scan_gap_at_one_k_point_ev": 1.606}, "mean_of_all_stacks": {"electron_barrier_ev": 0.783, "hole_barrier_ev": 3.196, "percent_with_a_gap": 100.0}, "partly_crystallised": false, "strongest_bragg_peak_of_the_cations": 0.189, "mean_atom_of_the_channel_faces": {"bonds_to_insulator_anions": 2.188, "bonds_to_insulator_cations": 0.188, "bonds_along_the_face": 0.0, "share_with_under_four_bonds": 0.0}, "largest_force_left_ev_angstrom": 0.88, "quench_ps": 13.8, "structure_from_learned_potential": {"lattice_angstrom": [[11.336, 0.0, 0.0], [0.0, 11.336, 0.0], [0.0, 0.0, 33.213]], "sites_fractional": [["Ga", 0.9757, 0.9781, 0.4218], ["Ga", 0.27, 0.2794, 0.4225], ["Ga", 0.9953, 0.5117, 0.4317], ["Ga", 0.2804, 0.763, 0.4311], ["Ga", 0.474, 0.0046, 0.4263], ["Ga", 0.7923, 0.2754, 0.4299], ["Ga", 0.4844, 0.4833, 0.4184], ["Ga", 0.7558, 0.7754, 0.4367], ["As", 0.1161, 0.3811, 0.3849], ["As", 0.3706, 0.1331, 0.3809], ["As", 0.1293, 0.8674, 0.3873], ["As", 0.3731, 0.6299, 0.3811], ["As", 0.6355, 0.3687, 0.3862], ["As", 0.8758, 0.1287, 0.3835], ["As", 0.6221, 0.8828, 0.3893], ["As", 0.8664, 0.6344, 0.3888], ["Ga", 0.0053, 0.2521, 0.3409], ["Ga", 0.2465, 0.9992, 0.3417], ["Ga", 0.9981, 0.7478, 0.3432], ["Ga", 0.2446, 0.4998, 0.3415], ["Ga", 0.5048, 0.2507, 0.3408], ["Ga", 0.7461, 0.0002, 0.3423], ["Ga", 0.5044, 0.7543, 0.342], ["Ga", 0.7518, 0.5042, 0.3431], ["As", 0.125, 0.125, 0.2987], ["As", 0.375, 0.375, 0.2987], ["As", 0.125, 0.625, 0.2987], ["As", 0.375, 0.875, 0.2987], ["As", 0.625, 0.125, 0.2987], ["As", 0.875, 0.375, 0.2987], ["As", 0.625, 0.625, 0.2987], ["As", 0.875, 0.875, 0.2987], ["Ga", 0.0, 0.0, 0.256], ["Ga", 0.25, 0.25, 0.256], ["Ga", 0.0, 0.5, 0.256], ["Ga", 0.25, 0.75, 0.256], ["Ga", 0.5, 0.0, 0.256], ["Ga", 0.75, 0.25, 0.256], ["Ga", 0.5, 0.5, 0.256], ["Ga", 0.75, 0.75, 0.256], ["As", 0.125, 0.375, 0.2133], ["As", 0.375, 0.125, 0.2133], ["As", 0.125, 0.875, 0.2133], ["As", 0.375, 0.625, 0.2133], ["As", 0.625, 0.375, 0.2133], ["As", 0.875, 0.125, 0.2133], ["As", 0.625, 0.875, 0.2133], ["As", 0.875, 0.625, 0.2133], ["Ga", 0.0, 0.25, 0.1707], ["Ga", 0.25, 0.0, 0.1707], ["Ga", 0.0, 0.75, 0.1707], ["Ga", 0.25, 0.5, 0.1707], ["Ga", 0.5, 0.25, 0.1707], ["Ga", 0.75, 0.0, 0.1707], ["Ga", 0.5, 0.75, 0.1707], ["Ga", 0.75, 0.5, 0.1707], ["As", 0.125, 0.125, 0.128], ["As", 0.375, 0.375, 0.128], ["As", 0.125, 0.625, 0.128], ["As", 0.375, 0.875, 0.128], ["As", 0.625, 0.125, 0.128], ["As", 0.875, 0.375, 0.128], ["As", 0.625, 0.625, 0.128], ["As", 0.875, 0.875, 0.128], ["Ga", 0.0035, 0.0041, 0.0836], ["Ga", 0.2427, 0.2509, 0.0841], ["Ga", 0.9933, 0.504, 0.0857], ["Ga", 0.2529, 0.7524, 0.0852], ["Ga", 0.5028, 0.0034, 0.0838], ["Ga", 0.746, 0.2533, 0.085], ["Ga", 0.5006, 0.5027, 0.0856], ["Ga", 0.7469, 0.7536, 0.0836], ["As", 0.1154, 0.3824, 0.0432], ["As", 0.3736, 0.1264, 0.0405], ["As", 0.1425, 0.8833, 0.041], ["As", 0.3856, 0.6365, 0.0423], ["As", 0.6307, 0.3902, 0.0411], ["As", 0.8765, 0.1354, 0.0425], ["As", 0.6295, 0.8858, 0.0378], ["As", 0.8687, 0.6249, 0.0413], ["Ga", 0.9929, 0.2643, 0.9966], ["Ga", 0.2939, 0.975, 0.9935], ["Ga", 0.0083, 0.7534, 0.0066], ["Ga", 0.2423, 0.5167, 0.0076], ["Ga", 0.4692, 0.2917, 0.0066], ["Ga", 0.7933, 0.9838, 0.9985], ["Ga", 0.5022, 0.7634, 0.994], ["Ga", 0.7253, 0.5434, 0.9887], ["O", 0.2688, 0.2661, 0.7535], ["Y", 0.1869, 0.3578, 0.578], ["O", 0.2909, 0.7258, 0.4864], ["O", 0.2977, 0.1671, 0.5851], ["Ga", 0.2479, 0.8537, 0.6383], ["Ga", 0.8398, 0.0885, 0.6954], ["O", 0.375, 0.2059, 0.8504], ["O", 0.996, 0.9106, 0.8539], ["Ga", 0.258, 0.3183, 0.8558], ["Y", 0.3263, 0.5285, 0.4946], ["O", 0.0359, 0.2824, 0.615], ["O", 0.9107, 0.872, 0.983], ["O", 0.6225, 0.0178, 0.6111], ["O", 0.5057, 0.2489, 0.9529], ["Y", 0.5693, 0.4377, 0.6583], ["O", 0.9336, 0.9734, 0.5505], ["O", 0.8898, 0.4215, 0.8663], ["Y", 0.0494, 0.5036, 0.8308], ["O", 0.1018, 0.1588, 0.9798], ["O", 0.0127, 0.7083, 0.603], ["O", 0.7882, 0.0641, 0.9493], ["O", 0.6509, 0.5302, 0.6064], ["Ga", 0.2762, 0.5325, 0.6523], ["Ga", 0.6142, 0.4705, 0.8978], ["Ga", 0.0728, 0.0173, 0.6855], ["O", 0.2854, 0.6887, 0.9021], ["Ga", 0.9565, 0.8929, 0.5038], ["O", 0.2639, 0.9988, 0.5229], ["Ga", 0.9876, 0.5083, 0.7276], ["O", 0.6591, 0.4015, 0.7158], ["O", 0.6971, 0.4861, 0.5171], ["Ga", 0.8959, 0.3542, 0.5991], ["O", 0.8776, 0.8394, 0.7516], ["Y", 0.6127, 0.2096, 0.7242], ["Y", 0.1965, 0.7119, 0.7213], ["O", 0.9357, 0.6679, 0.8262], ["Y", 0.5836, 0.834, 0.8284], ["O", 0.5878, 0.8669, 0.7674], ["O", 0.7679, 0.2103, 0.48], ["O", 0.0591, 0.0736, 0.804], ["O", 0.1717, 0.1447, 0.6749], ["O", 0.2746, 0.7041, 0.6589], ["O", 0.4397, 0.6774, 0.8278], ["Ga", 0.8789, 0.7968, 0.8512], ["O", 0.3804, 0.8486, 0.9661], ["Ga", 0.6284, 0.4688, 0.7642], ["O", 0.8932, 0.3871, 0.4522], ["O", 0.2888, 0.7485, 0.5806], ["O", 0.1109, 0.2909, 0.834], ["O", 0.4544, 0.4758, 0.7673], ["O", 0.8435, 0.5849, 0.9463], ["O", 0.9023, 0.3335, 0.9543], ["O", 0.0604, 0.5383, 0.9011], ["Ga", 0.6078, 0.6162, 0.5023], ["O", 0.111, 0.8146, 0.7794], ["O", 0.2541, 0.478, 0.8439], ["Ga", 0.3599, 0.5864, 0.8653], ["O", 0.5546, 0.2863, 0.6184], ["O", 0.7949, 0.2254, 0.5868], ["Y", 0.9176, 0.8745, 0.6059], ["Ga", 0.6564, 0.8703, 0.5336], ["O", 0.1309, 0.9405, 0.6081], ["O", 0.9285, 0.3648, 0.5428], ["O", 0.3832, 0.7584, 0.7419], ["O", 0.7531, 0.7922, 0.5707], ["O", 0.8608, 0.6056, 0.7411], ["O", 0.4494, 0.3011, 0.6948], ["Ga", 0.9456, 0.6134, 0.6438], ["Ga", 0.4793, 0.8923, 0.7275], ["O", 0.0177, 0.034, 0.474], ["O", 0.9825, 0.099, 0.7264], ["Ga", 0.9692, 0.7135, 0.7727], ["O", 0.2552, 0.9287, 0.8625], ["O", 0.2619, 0.0199, 0.9399], ["O", 0.296, 0.0204, 0.7919], ["O", 0.1427, 0.5733, 0.4516], ["Ga", 0.138, 0.6547, 0.9276], ["Ga", 0.853, 0.4539, 0.5042], ["O", 0.2857, 0.5164, 0.7077], ["O", 0.1611, 0.5217, 0.6131], ["O", 0.6516, 0.3127, 0.8841], ["Ga", 0.7345, 0.6881, 0.9226], ["O", 0.0462, 0.1156, 0.8989], ["Y", 0.0747, 0.2434, 0.7623], ["Ga", 0.2645, 0.8619, 0.9157], ["Ga", 0.1525, 0.0936, 0.4937], ["Y", 0.3862, 0.1868, 0.5221], ["O", 0.7502, 0.0813, 0.7424], ["O", 0.5028, 0.0964, 0.4711], ["O", 0.6623, 0.4395, 0.9505], ["O", 0.1088, 0.8175, 0.9298], ["O", 0.4835, 0.5969, 0.5415], ["O", 0.6799, 0.3594, 0.802], ["O", 0.4337, 0.051, 0.7152], ["Ga", 0.3603, 0.8646, 0.5058], ["O", 0.8068, 0.7181, 0.6504], ["O", 0.5459, 0.7569, 0.6126], ["O", 0.3672, 0.9, 0.4487], ["Ga", 0.3635, 0.1301, 0.7587], ["Ga", 0.831, 0.3426, 0.8218], ["Y", 0.3586, 0.1665, 0.6513], ["O", 0.1616, 0.5544, 0.536], ["O", 0.5192, 0.01, 0.8484], ["Ga", 0.3577, 0.3902, 0.7314], ["Y", 0.5543, 0.4109, 0.5617], ["O", 0.4198, 0.5285, 0.623], ["O", 0.6843, 0.7535, 0.488], ["O", 0.2502, 0.2912, 0.9124], ["Ga", 0.3919, 0.3527, 0.9325], ["O", 0.8785, 0.8743, 0.4539], ["O", 0.0413, 0.36, 0.7089], ["Y", 0.7123, 0.2492, 0.9426], ["O", 0.5858, 0.8584, 0.6865], ["Ga", 0.1537, 0.6557, 0.5816], ["O", 0.923, 0.9941, 0.6598], ["Ga", 0.078, 0.6414, 0.4974], ["Y", 0.7319, 0.7503, 0.7229], ["Ga", 0.9232, 0.4641, 0.9195], ["O", 0.5029, 0.196, 0.7773], ["O", 0.0429, 0.6136, 0.6873], ["O", 0.086, 0.5838, 0.7668], ["O", 0.8243, 0.8077, 0.9035], ["O", 0.5049, 0.5728, 0.4635], ["Ga", 0.6966, 0.6849, 0.6091], ["O", 0.5652, 0.2351, 0.5337], ["Y", 0.8878, 0.1554, 0.5333], ["Ga", 0.4281, 0.6664, 0.5905], ["O", 0.3675, 0.3937, 0.4443], ["Ga", 0.1347, 0.9264, 0.8183], ["O", 0.6326, 0.6822, 0.9686], ["O", 0.376, 0.9584, 0.6369], ["O", 0.4957, 0.8745, 0.5337], ["Ga", 0.1717, 0.1564, 0.9318], ["O", 0.929, 0.5855, 0.4848], ["O", 0.3559, 0.3753, 0.5386], ["O", 0.8553, 0.1799, 0.8313], ["Ga", 0.0121, 0.1636, 0.8487], ["O", 0.7227, 0.013, 0.5205], ["O", 0.0962, 0.1593, 0.5418], ["O", 0.354, 0.4062, 0.9835], ["O", 0.2459, 0.2035, 0.4718], ["O", 0.6528, 0.6198, 0.8811], ["Ga", 0.672, 0.1677, 0.6178], ["O", 0.8749, 0.4741, 0.6328], ["O", 0.1619, 0.8861, 0.6885], ["O", 0.0667, 0.7882, 0.5168], ["Ga", 0.6367, 0.1319, 0.4985], ["Ga", 0.5321, 0.9069, 0.6361], ["O", 0.949, 0.3834, 0.7851], ["O", 0.4462, 0.4658, 0.8953], ["Ga", 0.3607, 0.039, 0.8422], ["Y", 0.8694, 0.0023, 0.786], ["O", 0.2579, 0.3432, 0.6435], ["Ga", 0.4561, 0.6436, 0.7726], ["Y", 0.5701, 0.2051, 0.8364], ["O", 0.6214, 0.6319, 0.7643], ["O", 0.7323, 0.1837, 0.6698], ["Ga", 0.1862, 0.0507, 0.5743], ["Ga", 0.1108, 0.2973, 0.6638], ["O", 0.1333, 0.6223, 0.9819], ["Y", 0.953, 0.9479, 0.9226], ["O", 0.7636, 0.8841, 0.8266]]}, "structure_after_r2scan": {"lattice_angstrom": [[11.336, 0.0, 0.0], [0.0, 11.336, 0.0], [0.0, 0.0, 33.213]], "sites_fractional": [["Ga", 0.9761, 0.9712, 0.4216], ["Ga", 0.2687, 0.2715, 0.4239], ["Ga", 0.9939, 0.5115, 0.4315], ["Ga", 0.2587, 0.732, 0.433], ["Ga", 0.4661, 0.9915, 0.4253], ["Ga", 0.7919, 0.2666, 0.4292], ["Ga", 0.4817, 0.4766, 0.4179], ["Ga", 0.7556, 0.7679, 0.4359], ["As", 0.116, 0.379, 0.3865], ["As", 0.3679, 0.1281, 0.3808], ["As", 0.1282, 0.8607, 0.3876], ["As", 0.3725, 0.6247, 0.3812], ["As", 0.6342, 0.3632, 0.3863], ["As", 0.8773, 0.1224, 0.3831], ["As", 0.6213, 0.8779, 0.3896], ["As", 0.8653, 0.6304, 0.3885], ["Ga", 0.0045, 0.2513, 0.3414], ["Ga", 0.2426, 0.9948, 0.342], ["Ga", 0.9965, 0.7469, 0.343], ["Ga", 0.2439, 0.4972, 0.3417], ["Ga", 0.5027, 0.2482, 0.341], ["Ga", 0.7449, 0.9977, 0.3424], ["Ga", 0.5022, 0.7515, 0.3424], ["Ga", 0.7495, 0.5008, 0.3431], ["As", 0.125, 0.125, 0.2987], ["As", 0.375, 0.375, 0.2987], ["As", 0.125, 0.625, 0.2987], ["As", 0.375, 0.875, 0.2987], ["As", 0.625, 0.125, 0.2987], ["As", 0.875, 0.375, 0.2987], ["As", 0.625, 0.625, 0.2987], ["As", 0.875, 0.875, 0.2987], ["Ga", 0.0, 0.0, 0.256], ["Ga", 0.25, 0.25, 0.256], ["Ga", 0.0, 0.5, 0.256], ["Ga", 0.25, 0.75, 0.256], ["Ga", 0.5, 0.0, 0.256], ["Ga", 0.75, 0.25, 0.256], ["Ga", 0.5, 0.5, 0.256], ["Ga", 0.75, 0.75, 0.256], ["As", 0.125, 0.375, 0.2133], ["As", 0.375, 0.125, 0.2133], ["As", 0.125, 0.875, 0.2133], ["As", 0.375, 0.625, 0.2133], ["As", 0.625, 0.375, 0.2133], ["As", 0.875, 0.125, 0.2133], ["As", 0.625, 0.875, 0.2133], ["As", 0.875, 0.625, 0.2133], ["Ga", 0.0, 0.25, 0.1707], ["Ga", 0.25, 0.0, 0.1707], ["Ga", 0.0, 0.75, 0.1707], ["Ga", 0.25, 0.5, 0.1707], ["Ga", 0.5, 0.25, 0.1707], ["Ga", 0.75, 0.0, 0.1707], ["Ga", 0.5, 0.75, 0.1707], ["Ga", 0.75, 0.5, 0.1707], ["As", 0.125, 0.125, 0.128], ["As", 0.375, 0.375, 0.128], ["As", 0.125, 0.625, 0.128], ["As", 0.375, 0.875, 0.128], ["As", 0.625, 0.125, 0.128], ["As", 0.875, 0.375, 0.128], ["As", 0.625, 0.625, 0.128], ["As", 0.875, 0.875, 0.128], ["Ga", 0.005, 0.0015, 0.0836], ["Ga", 0.244, 0.248, 0.084], ["Ga", 0.9946, 0.5022, 0.0854], ["Ga", 0.2547, 0.7495, 0.0855], ["Ga", 0.5039, 0.0011, 0.0836], ["Ga", 0.7479, 0.2515, 0.085], ["Ga", 0.5018, 0.5011, 0.0858], ["Ga", 0.7492, 0.7503, 0.0831], ["As", 0.1135, 0.3748, 0.0433], ["As", 0.3728, 0.1205, 0.0402], ["As", 0.1431, 0.8778, 0.041], ["As", 0.3839, 0.6296, 0.0425], ["As", 0.63, 0.3862, 0.041], ["As", 0.8749, 0.1288, 0.0424], ["As", 0.6292, 0.8799, 0.0373], ["As", 0.8685, 0.6187, 0.0402], ["Ga", 0.9917, 0.2541, 0.9966], ["Ga", 0.2948, 0.9637, 0.9942], ["Ga", 0.0117, 0.7449, 0.0059], ["Ga", 0.2419, 0.5073, 0.008], ["Ga", 0.4698, 0.285, 0.0069], ["Ga", 0.7932, 0.9752, 0.9984], ["Ga", 0.5028, 0.7512, 0.9947], ["Ga", 0.7234, 0.5277, 0.9881], ["O", 0.2769, 0.2358, 0.7515], ["Y", 0.1949, 0.3234, 0.5796], ["O", 0.2933, 0.7127, 0.4891], ["O", 0.3046, 0.1416, 0.5862], ["Ga", 0.2384, 0.818, 0.6372], ["Ga", 0.8446, 0.0718, 0.6962], ["O", 0.3808, 0.1832, 0.8493], ["O", 0.996, 0.8924, 0.8547], ["Ga", 0.2643, 0.2961, 0.8554], ["Y", 0.336, 0.516, 0.4976], ["O", 0.0382, 0.2589, 0.6164], ["O", 0.9119, 0.865, 0.9841], ["O", 0.568, 0.0373, 0.6261], ["O", 0.5068, 0.238, 0.9535], ["Y", 0.5716, 0.4293, 0.6572], ["O", 0.9329, 0.9603, 0.5507], ["O", 0.8925, 0.3972, 0.8654], ["Y", 0.053, 0.479, 0.8326], ["O", 0.104, 0.1516, 0.9807], ["O", 0.0092, 0.6785, 0.6058], ["O", 0.7881, 0.0523, 0.9485], ["O", 0.6459, 0.5255, 0.605], ["Ga", 0.2754, 0.5002, 0.653], ["Ga", 0.6129, 0.4546, 0.8959], ["Ga", 0.0735, 0.99, 0.685], ["O", 0.2818, 0.6706, 0.9026], ["Ga", 0.9554, 0.8827, 0.5032], ["O", 0.2661, 0.9829, 0.5222], ["Ga", 0.9747, 0.4726, 0.7327], ["O", 0.6685, 0.408, 0.7123], ["O", 0.7031, 0.4735, 0.5172], ["Ga", 0.8986, 0.3288, 0.6001], ["O", 0.8825, 0.8048, 0.7513], ["Y", 0.6353, 0.2206, 0.73], ["Y", 0.1912, 0.6815, 0.7221], ["O", 0.9404, 0.647, 0.8298], ["Y", 0.587, 0.8024, 0.8256], ["O", 0.5935, 0.8523, 0.7649], ["O", 0.7701, 0.1951, 0.4785], ["O", 0.0627, 0.0502, 0.8042], ["O", 0.1747, 0.1143, 0.6742], ["O", 0.2607, 0.6698, 0.6608], ["O", 0.4374, 0.6539, 0.828], ["Ga", 0.8798, 0.7774, 0.8532], ["O", 0.3786, 0.8346, 0.9669], ["Ga", 0.6851, 0.4746, 0.7621], ["O", 0.8906, 0.3791, 0.4505], ["O", 0.2811, 0.7219, 0.5847], ["O", 0.1168, 0.2664, 0.8338], ["O", 0.4622, 0.4463, 0.7665], ["O", 0.8424, 0.5691, 0.9458], ["O", 0.8989, 0.3182, 0.9538], ["O", 0.0593, 0.5201, 0.9016], ["Ga", 0.6134, 0.6018, 0.5021], ["O", 0.1146, 0.7928, 0.7815], ["O", 0.2544, 0.4568, 0.844], ["Ga", 0.357, 0.5685, 0.866], ["O", 0.5697, 0.2859, 0.6165], ["O", 0.7999, 0.1944, 0.5898], ["Y", 0.93, 0.8551, 0.6045], ["Ga", 0.6586, 0.8558, 0.5323], ["O", 0.1284, 0.9166, 0.6067], ["O", 0.9231, 0.3428, 0.5433], ["O", 0.381, 0.725, 0.7432], ["O", 0.752, 0.788, 0.5731], ["O", 0.8347, 0.5525, 0.75], ["O", 0.4669, 0.2749, 0.6956], ["Ga", 0.9326, 0.5879, 0.6465], ["Ga", 0.4719, 0.8609, 0.7285], ["O", 0.0187, 0.0239, 0.4743], ["O", 0.9886, 0.0706, 0.7271], ["Ga", 0.9757, 0.6934, 0.7772], ["O", 0.2553, 0.91, 0.8646], ["O", 0.2605, 0.0054, 0.941], ["O", 0.2968, 0.9964, 0.7936], ["O", 0.1447, 0.5968, 0.4473], ["Ga", 0.1352, 0.6384, 0.928], ["Ga", 0.8581, 0.4377, 0.5037], ["O", 0.2837, 0.4846, 0.7085], ["O", 0.1599, 0.4877, 0.6134], ["O", 0.6504, 0.2973, 0.8802], ["Ga", 0.7322, 0.6722, 0.9226], ["O", 0.0492, 0.0969, 0.8996], ["Y", 0.0858, 0.2146, 0.7622], ["Ga", 0.2629, 0.8456, 0.9178], ["Ga", 0.155, 0.0812, 0.4942], ["Y", 0.3918, 0.168, 0.5225], ["O", 0.7585, 0.0661, 0.7439], ["O", 0.502, 0.0805, 0.4705], ["O", 0.663, 0.4248, 0.9483], ["O", 0.1057, 0.8016, 0.9311], ["O", 0.4846, 0.5824, 0.5414], ["O", 0.6969, 0.33, 0.7927], ["O", 0.4134, 0.01, 0.7144], ["Ga", 0.3654, 0.8541, 0.5023], ["O", 0.799, 0.6966, 0.6531], ["O", 0.5407, 0.7479, 0.6099], ["O", 0.3599, 0.884, 0.4464], ["Ga", 0.3696, 0.0989, 0.7581], ["Ga", 0.8371, 0.315, 0.8208], ["Y", 0.3708, 0.1301, 0.6528], ["O", 0.1643, 0.5383, 0.5349], ["O", 0.5226, 0.9818, 0.8474], ["Ga", 0.3684, 0.3626, 0.7311], ["Y", 0.5606, 0.3953, 0.5608], ["O", 0.4173, 0.5108, 0.6233], ["O", 0.6903, 0.7401, 0.4885], ["O", 0.2541, 0.2731, 0.912], ["Ga", 0.3916, 0.3397, 0.933], ["O", 0.8801, 0.8646, 0.453], ["O", 0.042, 0.3305, 0.7098], ["Y", 0.7107, 0.2346, 0.9405], ["O", 0.5763, 0.8246, 0.6862], ["Ga", 0.1488, 0.6226, 0.5835], ["O", 0.9205, 0.9744, 0.6593], ["Ga", 0.0857, 0.6358, 0.4981], ["Y", 0.7238, 0.7369, 0.7245], ["Ga", 0.9208, 0.4471, 0.9191], ["O", 0.5111, 0.1602, 0.7756], ["O", 0.0178, 0.5859, 0.693], ["O", 0.0774, 0.5619, 0.7682], ["O", 0.8205, 0.7944, 0.9045], ["O", 0.5093, 0.5597, 0.464], ["Ga", 0.6928, 0.6776, 0.6099], ["O", 0.5705, 0.2182, 0.5329], ["Y", 0.8867, 0.1391, 0.5329], ["Ga", 0.4265, 0.6465, 0.5908], ["O", 0.3636, 0.3895, 0.4445], ["Ga", 0.1391, 0.9054, 0.82], ["O", 0.6309, 0.6679, 0.9686], ["O", 0.3609, 0.9258, 0.6378], ["O", 0.4984, 0.8655, 0.5317], ["Ga", 0.1724, 0.1421, 0.9327], ["O", 0.9419, 0.5666, 0.4851], ["O", 0.3611, 0.3564, 0.5397], ["O", 0.8606, 0.1538, 0.831], ["Ga", 0.0174, 0.14, 0.8488], ["O", 0.7239, 0.9989, 0.5198], ["O", 0.1017, 0.1426, 0.5434], ["O", 0.354, 0.3973, 0.9835], ["O", 0.2487, 0.1922, 0.4728], ["O", 0.6543, 0.6044, 0.8798], ["Ga", 0.6723, 0.1595, 0.6222], ["O", 0.8655, 0.449, 0.6324], ["O", 0.1478, 0.8501, 0.6869], ["O", 0.0574, 0.7756, 0.5206], ["Ga", 0.6387, 0.1167, 0.4963], ["Ga", 0.518, 0.8872, 0.6384], ["O", 0.9577, 0.3574, 0.7842], ["O", 0.4456, 0.4511, 0.8956], ["Ga", 0.3649, 0.0143, 0.8433], ["Y", 0.8757, 0.978, 0.7857], ["O", 0.2644, 0.3141, 0.6453], ["Ga", 0.4527, 0.6062, 0.7736], ["Y", 0.5734, 0.1757, 0.8347], ["O", 0.6196, 0.6239, 0.7687], ["O", 0.7399, 0.1752, 0.6731], ["Ga", 0.1919, 0.0273, 0.5742], ["Ga", 0.116, 0.2681, 0.6651], ["O", 0.1314, 0.6116, 0.9826], ["Y", 0.9511, 0.9342, 0.9231], ["O", 0.7674, 0.8565, 0.8243]]}, "definitions": "The barrier for holes is the channel's valence edge less the insulator's, and that for electrons is the insulator's conduction edge less the channel's. By our own rule, the glass's valence edge passes over one filled level for every 20 anions, which in oxides usually puts it 0.2 to 0.7 eV under the highest, and with nitrogen can put it further. Its conduction edge passes over up to as many empty levels that are spread over fewer than ten atoms.", "run_times": ["r²SCAN and HSE06 on the channel's crystal in our DFT code (8 atoms): 46 s on 16 vCPUs (Intel Xeon).", "melt, quench and vibrations of the glass with PET-MAD, 6 runs (115 atoms): 2,493 to 2,581 s each on 4 vCPUs (AMD EPYC).", "r²SCAN relaxation of the glass in our DFT code, 6 runs (115 atoms): 159 to 598 s each on 16 vCPUs (AMD EPYC, Intel Xeon).", "levels of the glass in our DFT code, once with HSE06 and twice with dielectric-dependent PBE0, 6 runs (115 atoms): 374 to 650 s each on 16 vCPUs (AMD EPYC).", "melt and quench of the insulator on the channel with PET-MAD, 10 runs (250 atoms): 630 to 1,805 s each on 16 vCPUs (AMD EPYC, Intel Xeon).", "r²SCAN relaxation of the stack in our DFT code, 10 runs (250 atoms): 332 to 752 s each on 16 vCPUs (AMD EPYC, Intel Xeon)."]}